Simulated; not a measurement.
{"formula": "Sb2F7", "space_group": "P2_1/m", "property": "effective masses", "method": {"name": "r²SCAN+rVV10 without spin–orbit coupling or phonons, as the bare bands' conductivity masses, averaged over each edge's carriers at 300 K", "program": "The DFT code and BoltzTraP2 26.3.1", "known_error": "In our tests against HSE06 with spin–orbit coupling, r²SCAN's mean masses were 8% off for the electrons of 12 semiconductors and 13% off for the holes of nine, which were mostly too light."}, "notes": ["A carrier's mass is the harmonic mean over directions.", "The distance to the next band is the least at one k-point, among the states within 0.1 eV of the edge.", "Coordinates of k are in the reciprocal axes of the conventional cell.", "The remaining notes are on the crystal's structure and ground state.", "The gap of a halide in r²SCAN+rVV10 is typically 25 to 35% too narrow, by our tests."], "structure": {"cell": {"a": 4.664, "b": 10.726, "c": 10.687, "beta": 95.44}, "sites": [["Sb", "2e", 0.0788, 0.25, 0.4776], ["Sb", "2e", 0.6478, 0.25, 0.0795], ["Sb", "4f", 0.3055, 0.5608, 0.2274], ["F", "2e", 0.3424, 0.25, 0.624], ["F", "2e", 0.3667, 0.25, 0.935], ["F", "2e", 0.8087, 0.25, 0.3344], ["F", "2e", 0.8511, 0.25, 0.7868], ["F", "4f", 0.0905, 0.0091, 0.7829], ["F", "4f", 0.1367, 0.6246, 0.4476], ["F", "4f", 0.2434, 0.5803, 0.0414], ["F", "4f", 0.2955, 0.1241, 0.4062], ["F", "4f", 0.367, 0.129, 0.1512]], "relaxed_in": "r²SCAN+rVV10", "starting_structure": "a calculated one from the Materials Project"}, "values": {"electron_mass_mₑ": 2.6, "electron_masses_by_direction_mₑ": {"along b": 1.8, "at 16° from c": 2.5, "at 16° from the normal to the bc plane": 5.8}, "electron_density_of_states_mass_mₑ": 2.9, "effective_density_of_conduction_states_at_300_K_per_cm3": 1.2e+20, "conduction_bottom_at": "Γ", "distance_to_the_next_conduction_band_eV": 0.04, "hole_mass_mₑ": 2.6, "hole_masses_by_direction_mₑ": {"at 4° from a": 1.4, "along b": 4.1, "at 4° from the normal to the ab plane": 4.6}, "hole_density_of_states_mass_mₑ": 2.9, "effective_density_of_valence_states_at_300_K_per_cm3": 1.2e+20, "valence_top_at": "zone-boundary point k = (0.5, 0, 0)", "distance_to_the_next_valence_band_eV": 0.0}, "ground_state": {"method": "r²SCAN+rVV10", "program": "dft", "energy_above_hull_meV_per_atom": 0, "magnetic_order": "none"}, "run_times": {"this_property": ["r²SCAN+rVV10 single point with band energies, 5 runs (36 atoms, 20 k-points): from 18 s (bands at 38 k-points) to 88 s (bands at 320 k-points) on 16 vCPUs (AMD EPYC), summing to 4.5 min.", "BoltzTraP2, band interpolation and Boltzmann transport (36 atoms, 8 bands, 509 irreducible k-points): 4 s on 4 vCPUs (Intel Xeon).", "Together these used 73 vCPU-minutes."]}}